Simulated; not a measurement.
{"formula": "KCuMgSe2", "space_group": "P2/c", "property": "relaxed structure and formation energy", "method": {"name": "r²SCAN+rVV10", "program": "dft"}, "notes": ["A learned potential took the relaxation's first steps, and DFT finished it. No distortion of lower symmetry was looked for, except any that an order of spins or orbitals brings, so the crystal may be unstable against one.", "The hull is built from a list of measured and predicted phases of these elements, in the same method. Most of those were relaxed by a learned potential and then loosely by DFT, which in a few left the potential's cell as it was.", "In our tests the cohesive energies of 22 transition metals missed by 0.4 eV per atom on average, and a compound carries its elements' errors in proportion.", "The formation energy is relative to bcc K, fcc Cu, hcp Mg and trigonal Se.", "r²SCAN+rVV10 puts Cu's and Ag's filled d levels too high, so such a compound's gap is typically 0.6 to 1.1 eV too narrow, and can close."], "values": {"formation_energy_eV_per_atom": -1.05, "energy_above_hull_meV_per_atom": 48, "cohesive_energy_eV_per_atom": 3.5, "band_gap_eV": 2.4, "gap_is_direct": true, "least_direct_gap_eV": 2.4, "density_g_per_cm3": 3.75, "volume_Å3_per_atom": 25.25, "magnetic_order": "none", "dimensions_of_bonding": 3, "is_polar": false, "nearest_neighbours_Å": {"Cu–Se": 2.25, "Mg–Se": 2.59, "K–Se": 3.39}, "neighbours": {"K": "8 Se at 3.39 to 3.83 Å and 2 Cu at 3.75 Å [KSe₈ cube]", "Cu": "2 Se at 2.25 Å (180° apart)", "Mg": "4 Se (2 at 2.59 and 2 at 2.60 Å) [MgSe₄ tetrahedron, angles 103 to 121°]", "Se": "1 Cu at 2.25 Å, 2 Mg at 2.59 and 2.60 Å and 4 K at 3.39 to 3.83 Å"}, "shortest_distances_of_other_pairs_Å": {"Cu–Cu": 3.16, "Mg–Mg": 3.16, "Cu–Mg": 3.25}, "lowest_mixture_of_other_formulas": [{"formula": "K2Mg3Se4", "space_group": "Pnma", "share_of_atoms": 0.6, "formation_energy_eV_per_atom": -1.471, "structure_is_by_analogy": true}, {"formula": "KCu2Se2", "space_group": "I4/mmm", "share_of_atoms": 0.333, "formation_energy_eV_per_atom": -0.643, "structure_is_from": "the Materials Project"}, {"formula": "Cu", "share_of_atoms": 0.067}], "energy_above_that_mixture_meV_per_atom": 48}, "structure": {"cell": {"a": 7.58, "b": 5.686, "c": 6.321, "beta": 112.09}, "sites": [["K", "2e", 0, 0.2693, 0.25], ["Cu", "2b", 0.5, 0.5, 0], ["Mg", "2f", 0.5, 0.9998, 0.25], ["Se", "4g", 0.2697, 0.2239, 0.8959]], "relaxed_in": "r²SCAN+rVV10", "before_relaxation": {"source": "a calculated one from the Alexandria database", "space_group": "P2/c", "cell": {"a": 7.469, "b": 5.583, "c": 6.82, "beta": 106.14}, "sites": [["K", "2e", 0, 0.2806, 0.25], ["Cu", "2b", 0.5, 0.5, 0], ["Mg", "2f", 0.5, 0.9971, 0.25], ["Se", "4g", 0.274, 0.2142, 0.9322]]}}, "notes_on_the_results": {"notes": ["Through its 4 Se, Mg shares edges with 2 Mg. That count leaves out K and Cu.", "Another structure of this formula, one from our own calculations in space group I-4m2, lies 45 meV per atom below the crystal. That structure has a formation energy of −1.095 eV per atom and 23.2 Å³ per atom, and is listed with 5 atoms in its primitive cell. On its own mesh of k-points, that structure's gap is 1.8 eV in r²SCAN+rVV10.", "No moments survive from a start with parallel spins.", "The band gap is direct, at Γ."], "on_the_method": {"known_error": "On compounds with a large volume per atom in our tests, it missed measured formation enthalpies by 0.06 eV per atom and volumes by 1.7% on average. Its competing phases and elements may have used any of our builds. Put on one zero, their energies agreed within 0.13 meV per atom in nine of ten, but about one magnetic run in fifty ended in another state."}}, "run_times": {"relaxation_and_ground_state": ["The learned potential PET-MAD, first guess at the structure, which DFT may not use (10 atoms): 9 s on 4 vCPUs (AMD EPYC).", "r²SCAN+rVV10 single point (10 atoms, 36 k-points, spin-polarised): 28 s on 4 vCPUs (Intel Xeon).", "r²SCAN+rVV10 single point (10 atoms, 160 k-points): 21 s on 16 vCPUs (Intel Xeon).", "r²SCAN+rVV10 relaxation, 2 runs (10 atoms, 36 k-points): 3 s (2 steps) and 19 s (12 steps) on 16 vCPUs.", "r²SCAN+rVV10 single point with band energies (10 atoms, 36 k-points, bands at 106 k-points): 13 s on 16 vCPUs (Intel Xeon).", "r²SCAN+rVV10 single point with band energies, 2 runs (10 atoms, 36 k-points): 17 s (bands at 8 k-points) and 21 s (bands at 23 k-points) on 4 vCPUs (Intel Xeon).", "Together these used 20 vCPU-minutes."]}}